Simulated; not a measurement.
{"formula": "BaB5O7F3", "space_group": "Cmc2_1", "property": "band gap under pressure", "method": {"name": "r²SCAN, from cells of slightly less and more volume with the shape and atoms relaxed, at 0 K", "program": "dft", "known_error": "In our tests of r²SCAN on nine mostly stiff crystals without moments, the gap's dE/d ln V was on average 1.0 eV from the measured one and its dE/dP 7 meV per GPa, though a soft crystal's error per GPa can be many times that."}, "notes": ["The remaining notes are on the crystal's structure and ground state.", "The gap in r²SCAN is typically 20 to 30% too narrow, by our tests."], "values": {"gap_slope_with_pressure_meV_per_GPa": 168, "gap_slope_with_log_volume_eV": -4.52, "least_direct_gap_slope_with_log_volume_eV": -4.52, "hydrostatic_bulk_modulus_GPa": 26.9}, "structure": {"cell": {"a": 10.194, "b": 9.026, "c": 8.27}, "sites": [["Ba", "4a", 0, 0.2527, 0], ["B", "4a", 0, 0.327, 0.3905], ["B", "8b", 0.1356, 0.1524, 0.5814], ["B", "8b", 0.2294, 0.2633, 0.3262], ["O", "4a", 0, 0.1995, 0.5112], ["O", "8b", 0.1129, 0.3245, 0.2845], ["O", "8b", 0.1579, 0.2224, 0.7368], ["O", "8b", 0.2388, 0.1867, 0.4683], ["F", "4a", 0, 0.4579, 0.4841], ["F", "8b", 0.1301, -0.0032, 0.6017]], "relaxed_in": "r²SCAN", "starting_structure": "a guess, made by putting other elements into another crystal's structure, and relaxing or resizing it with learned potentials"}, "ground_state": {"method": "r²SCAN", "program": "dft", "energy_above_hull_meV_per_atom": 2, "band_gap_eV": 7.28, "magnetic_order": "none"}, "notes_on_the_results": {"notes": ["With 2% less and more volume (steps of 0.02 in ln V), and the shape and atoms relaxed, the pressure changes by +0.51 and −0.56 GPa, which is a bulk modulus of 26.9 GPa. Each 1% of volume changes a by 0.10%, b by 0.41% and c by 0.49%.", "The r²SCAN gap changes by +92 meV when squeezed and by −88 meV when stretched, so dE/d ln V is −4.52 eV and dE/dP is 167.8 meV per GPa.", "The gap stays direct, so the least direct gap has nearly the same slope."]}, "run_times": {"this_property": ["r²SCAN relaxation in a fixed cell, 8 runs (32 atoms, 108 k-points): from 20 s (2 steps) to 44 s (7 steps) on 16 vCPUs (AMD EPYC), summing to 4.5 min.", "r²SCAN single point with band energies, 3 runs (32 atoms, 32 k-points, bands at 36 k-points): 13 to 16 s each on 16 vCPUs (AMD EPYC), summing to 43 s.", "Together these used 83 vCPU-minutes."]}}